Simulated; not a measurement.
{"capacitor": "A film of wurtzite Al₀.₇₅Y₀.₂₅N (0001), 8 cation planes thick, at the polar bulk's lattice, between B-ended ZrB₂(0001) electrodes", "model": "It's a periodic stack at 0 K, which starts as one domain with abrupt, coherent interfaces, though the search may move their outermost anions. One slab of the electrode joins the film's top to the next image's bottom, which shorts the capacitor. The cell's area is 37.3 Å², each plane has 4 of the film's cations, and the electrodes are strained onto it. The alloy is one ordered arrangement, with the same composition in every layer, and its rarer cations in zigzag chains of neighbours across the film, so its gap can differ from a random alloy's. Unless a change is named, the film starts stoichiometric, in whole bilayers. Polarisation is counted from the flat, layered form's, so it points to the metal-polar face.", "method": "Plane-wave PAW DFT in VASP 6.6.1 at 520 eV, with 4 irreducible k-points, Gaussian smearing of 0.15 eV and no spin. For each face the learned potential PET-MAD proposed structures, from a basin-hopping search of the registry and the outermost atoms' places, at one orientation of the electrode. Where it found several low ones, they were ranked by three DFT steps each, in a film of 6 cation planes whose middle was held as in the bulk. The whole stack's atoms and its third cell vector were then relaxed in r²SCAN+rVV10, with PET-MAD proposing the steps. Every other method is a single point on that structure. A barrier is the distance from the Fermi level to the film's band edge, extrapolated to its outermost cations along the straight line of the electrostatic potential at its middle's atoms, whose slope is the field. In a polar (001) fluorite that line is fitted with a tail from each face, which falls to 31% a plane, so its field is the one that the middle would have without the faces' distortions. r²SCAN+rVV10's edges are those of a crystal that repeats the film's middle, on a Γ-centred mesh and without spin–orbit coupling. Each other method's edges are those, moved by its difference from r²SCAN+rVV10 in the bulk. r²SCAN+rVV10, PBEsol, LDA and RPBE, whose gaps are too small, are each self-consistent in the whole stack, as is TASK, whose gap is wider. The values with HSE06's edges keep r²SCAN+rVV10's potential and Fermi level in the stack. The polarisation is the Berry phase of the crystal that repeats the middle, and the displacement field adds the electrons' response to the film's field, by PBEsol's optical permittivity. A layer's offset is null where it lacks a fifth or more of the bulk's anions. A contact is a pair within 1.2 times the sum of its covalent radii, and isn't a bond where anions lie between two metals.", "known_errors": "These ideal interfaces miss our marks against measured ones, which are rough, oxidised and full of defects. Our 52 barriers with HSE06's edges are a mean of 0.6 eV (28%) off, counting three that we couldn't calculate as wholly wrong, and their changes between electrodes 0.47 eV (94%), with 71% of signs right. In GaN the Fermi level always came out too near the valence band, by up to 1.2 eV. In our own tests, HSE06 in the whole stack differed from its edges alone by a mean of 0.15 eV, and by up to 0.7 (25%). An electrode twice as thick moved two stacks' barriers by up to 0.07 eV (3%), and Quantum ESPRESSO matched VASP's PBEsol barriers to a mean of 0.01 eV (under 1%). The barriers' changes on switching also miss our mark. Eight are a mean of 0.7 eV (130%) from measured ones, which is worse than guessing no change. SrRuO₃'s screening length on BaTiO₃ is 2.1 and 3.4 times two measured ones. An electrode twice as thick moved two stacks' changes by 0.05 eV (14 and 10%). Faces of nearly the same energy can have very different barriers, and the search can miss a lower one. Between HfO₂, Hf₀.₅Zr₀.₅O₂ and ZrO₂ on one electrode, beyond the usual shift between those films, 30% of the barriers differed by over 0.25 eV (14% of their mean), and the worst by 2.5 eV, which can reverse the change on switching. So such a difference may come from the face that was found, and not from the film or electrode.", "numerical_checks": "The relaxation took 4 DFT points, and left a largest force of 0.016 eV/Å. A single point with spin ended with no moment over 0.05 µB. A finer k-mesh moves PBEsol's barriers by up to 0.012 eV (0.4% of its gap), and the voltage across the film from 0.964 to 0.959 V (by 1%).", "doubts": ["The electrode is strained by up to 5.6%."], "the_film's_bulk": {"lattice": "stress-free", "atoms_in_its_cell": 16, "that_cell's_r²SCAN+rVV10_edges_A": [6.498, 6.688, 5.12], "angles_deg": [90.0, 90.0, 121.0], "gaps_eV": {"r²SCAN+rVV10": 3.31, "PBEsol": 2.75, "LDA": 2.81, "RPBE": 2.88, "TASK": 4.33, "HSE06": 4.06}, "the_polar_phase's_r²SCAN+rVV10_polarisation_across_the_film_uC_per_cm2": 114.9, "its_PBEsol_optical_permittivity": 5.39}, "the_electrodes": {"crystal": "AlB₂-type ZrB₂", "face": "B-ended ZrB₂(0001)", "r²SCAN+rVV10_bulk_a_b_c_A": [3.165, 3.165, 3.546], "principal_strains_to_fit_the_film_percent": [5.6, 1.6], "atomic_planes": 7, "atoms_in_its_first_plane": {"B": 8}}, "on_switching": {"about": "The downward state is the upward one inverted. Each polarity has its own lowest interfaces, so these include any change in their bonding or registry, which a real electrode may not follow. The effective screening length is ε₀ times the barrier's change over the displacement field's, and is negative where that bonding outweighs the imperfect screening.", "either_electrode": {"electron_barrier_with_the_polarisation_pointing_away_less_towards_it_eV": {"r²SCAN+rVV10": -1.05, "PBEsol": -0.96, "LDA": -0.94, "RPBE": -0.98, "TASK": -1.16, "the_methods_agree_in_sign": "yes", "PBEsol_on_a_finer_k-mesh": -0.96}, "r²SCAN+rVV10_effective_screening_length_A": -0.038}}, "polarised_upwards": {"outcome": "It stays polar, with 104% of the bulk's polarisation across its middle.", "between_the_outermost_cation_planes_A": 18.04, "barriers_at_the_bottom_and_top_eV": {"HSE06's edges on r²SCAN+rVV10's line-up": {"for_electrons": [1.11, 2.15], "for_holes": [2.93, 1.88]}, "r²SCAN+rVV10": {"for_electrons": [1.01, 2.06], "for_holes": [2.27, 1.22]}, "PBEsol": {"for_electrons": [0.72, 1.68], "for_holes": [2.0, 1.04]}, "LDA": {"for_electrons": [0.79, 1.73], "for_holes": [1.99, 1.05]}, "RPBE": {"for_electrons": [0.81, 1.79], "for_holes": [2.04, 1.06]}, "TASK": {"for_electrons": [1.72, 2.88], "for_holes": [2.58, 1.42]}, "PBEsol_on_a_finer_k-mesh": {"for_electrons": [0.73, 1.69], "for_holes": [1.99, 1.03]}}, "upward_field_in_the_film_MV_per_cm": {"r²SCAN+rVV10": 5.8, "PBEsol": 5.3, "LDA": 5.2, "RPBE": 5.4, "TASK": 6.4}, "r²SCAN+rVV10_in_the_middle": {"upward_polarisation_of_its_structure_at_no_field_uC_per_cm2": 119.8, "upward_displacement_field_uC_per_cm2": 122.6, "strain_across_the_film_percent": 0.4}, "r²SCAN+rVV10_cation_planes_from_the_bottom": {"height_A": [0.0, 2.61, 5.19, 7.76, 10.33, 12.91, 15.47, 18.04], "cations'_offset_above_their_layer's_anions_A": [0.52, 0.61, 0.6, 0.59, 0.6, 0.6, 0.59, 0.61], "that_offset_in_the_bulk_A": [0.57, 0.57, 0.57, 0.57, 0.57, 0.57, 0.57, 0.57], "states_at_the_Fermi_level_per_eV_and_cation": [0.0094, 0.00047, 4.7e-05, 2.2e-05, 9.7e-05, 0.00048, 0.003, 0.024], "cations'_mean_Bader_charge_e": [2.28, 2.28, 2.28, 2.28, 2.28, 2.28, 2.28, 2.23]}, "r²SCAN+rVV10_interfaces": {"bottom": {"outermost_cations_to_the_electrode's_first_plane_A": 2.32, "that_plane's_buckling_A": 0.52, "outermost_non-metals'_heights_beyond_those_cations_A": {"N": [0.47, 0.49, 0.56, 0.56]}, "contacts_from_the_film_to_the_electrode": [{"pair": "N–B", "per_nm2": 10.7, "shortest_and_mean_A": [1.56, 1.57]}, {"pair": "Y–B", "per_nm2": 16.1, "shortest_and_mean_A": [2.7, 2.85]}, {"pair": "Y–Zr", "per_nm2": 2.7, "shortest_and_mean_A": [3.66, 3.66]}], "Bader_charge_of_the_electrode's_nearer_half_e_per_nm2": 5.09, "outermost_non-metals'_mean_Bader_charges_e": {"N": -2.21}, "search": "PET-MAD relaxed 192 structures, and DFT tried 4. In J/m² over the chosen one they had 0.05, 0.00, 0.41, 0.35 in r²SCAN+rVV10, roughly, and -0.17, 0.00, 0.03, 0.09 on PET-MAD."}, "top": {"outermost_cations_to_the_electrode's_first_plane_A": 2.33, "that_plane's_buckling_A": 0.18, "outermost_non-metals'_heights_beyond_those_cations_A": {"N": [-0.69, -0.69, -0.65, -0.43]}, "contacts_from_the_film_to_the_electrode": [{"pair": "Al–B", "per_nm2": 8.1, "shortest_and_mean_A": [2.27, 2.29]}, {"pair": "Y–B", "per_nm2": 10.7, "shortest_and_mean_A": [2.5, 2.9]}], "Bader_charge_of_the_electrode's_nearer_half_e_per_nm2": -5.44, "outermost_non-metals'_mean_Bader_charges_e": {"N": -2.26}, "search": "PET-MAD relaxed 192 structures, and DFT tried 4. In J/m² over the chosen one they had 0.00, 0.28, 0.37, 0.28 in r²SCAN+rVV10, roughly, and 0.00, 0.18, 0.18, 0.24 on PET-MAD."}}, "r²SCAN+rVV10_structure": {"formula": "Y8N32Al24B32Zr12", "cell_A": [[6.498, 0.0, 0.0], [-3.441, 5.734, 0.0], [-1.867, 2.794, 33.008]], "only_these_atoms_are_printed": "those from 0.7 Å inside the outermost cations' planes to 3.7 Å outside", "atoms_x_y_z_A": "B 3.21 1.93 -2.57; B 1.48 4.79 -2.54; B -1.75 4.79 -2.53; B -0.04 1.93 -2.53; B 3.20 3.78 -2.10; B 4.84 1.04 -2.10; B -0.08 3.85 -2.08; B 1.69 1.02 -2.06; N 4.65 1.12 -0.56; N 3.18 3.58 -0.56; N -0.10 3.84 -0.49; N 1.82 1.09 -0.47; Y 3.03 5.72 -0.22; Al 3.28 0.01 0.06; Al 1.55 2.90 0.06; Al -1.72 2.87 0.10; N 0.04 5.61 17.35; N 1.53 3.12 17.35; N 4.77 2.86 17.39; N 2.94 5.66 17.61; Al -0.09 3.84 17.98; Y 1.70 1.02 18.01; Al 4.88 0.93 18.09; Al 3.12 3.86 18.09; B -0.22 3.78 20.32; B 4.74 0.91 20.35; B 3.02 3.77 20.35; B 1.34 4.72 20.36; B -0.18 1.85 20.36; B -1.91 4.72 20.37; B 3.06 1.85 20.39; B 1.49 0.91 20.50"}}, "run_times": ["r²SCAN+rVV10 relaxation of the film's bulk crystal in VASP (16 atoms): 2,706 s on 32 vCPUs (AMD EPYC).", "r²SCAN+rVV10, PBEsol, LDA, RPBE, TASK band edges of the film's bulk crystal in VASP (16 atoms): 97 s on 32 vCPUs (AMD EPYC).", "HSE06 band edges of the film's bulk crystal in VASP (16 atoms): 1,604 s on 32 vCPUs (AMD EPYC).", "r²SCAN+rVV10 Berry phases and PBEsol optical permittivity of the film's bulk crystal in VASP (16 atoms): 732 s on 32 vCPUs (AMD EPYC).", "r²SCAN+rVV10 relaxation of an electrode's bulk crystal in VASP (3 atoms): 338 s on 16 vCPUs (AMD EPYC).", "search for an interface's structure with the learned potential PET-MAD, 2 runs (76 atoms): 340 to 354 s each on 32 vCPUs (Intel Xeon).", "first relaxation of a capacitor with the learned potential PET-MAD, 8 runs (92 to 108 atoms): 12 to 23 s each on 8 vCPUs (AMD EPYC).", "r²SCAN+rVV10 relaxation of a capacitor in VASP, with steps from PET-MAD, 8 runs (92 to 108 atoms): 511 to 1,323 s each on 32 vCPUs (AMD EPYC, Intel Xeon).", "r²SCAN+rVV10 single point of a capacitor in VASP, with Bader charges by critic2 (108 atoms): 537 s on 32 vCPUs (AMD EPYC).", "PBEsol, LDA, RPBE single points of a capacitor in VASP (108 atoms): 568 s on 32 vCPUs (Intel Xeon).", "PBEsol single point of a capacitor in VASP (108 atoms): 367 s on 32 vCPUs (AMD EPYC).", "r²SCAN+rVV10 single point of a capacitor with spin in VASP (108 atoms): 1,000 s on 32 vCPUs (AMD EPYC).", "TASK single point of a capacitor in VASP (108 atoms): 451 s on 32 vCPUs (Intel Xeon).", "r²SCAN+rVV10 band edges and Berry phase of a crystal that repeats the film's middle in VASP (16 atoms): 119 s on 32 vCPUs (Intel Xeon)."]}